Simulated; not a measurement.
{"property": "capture of carriers at a defect's level", "host": "θ-Al₂O₃", "formula": "Al2O3", "space_group": "C2/m", "defect": "N on a site of O", "symbol": "N_O", "level": "(+2/+1)", "lies_on": "site 1 of O's 3 kinds (3 Al at a mean 1.83 Å in the crystal)", "method": "Every value is calculated by DFT, and not measured, in our plane-wave PAW DFT code. Each is under its method's name: the screened hybrid HSE06; DD-r²SCAN, which is r²SCAN with a share of 1/ε∞ = 0.332 of unscreened exact exchange; the middle-range hybrid HISS; or plain r²SCAN, whose gap is too narrow. The cell has 190 sites, on r²SCAN's lattice, with one mean-value k-point and smooth cutoffs centred on 510 eV (HSE06 and HISS) and 540 eV (DD-r²SCAN and r²SCAN). Each charge's start came from a search of many sites, shapes and spins in r²SCAN and HSE06, on an earlier build. HSE06 relaxed those starts. To find two states that a downhill path joins, one charge's structure is then given the other charge and relaxed. Each method relaxed both states at those spins, and followed each along the line through the minima, with closed shells kept unpolarised. Lower electronic states were searched for at both minima's structures, and not at the other points. The points take a looser SCF tolerance than the default, which moved a test's energy by under 0.2 meV. Where the carrier leaves its orbital on the defect, the difference of the two curves is extended as a straight line. Levels have Kumagai and Oba's correction (Phys. Rev. B 89, 195205), and count from that method's own band edges. The ions beyond the cell are added, as a second vibration that a point charge displaces, to the relaxation energies, Huang–Rhys factors, light, barriers and cross-sections. Cross-sections follow Alkauskas, Yan and Van de Walle (Phys. Rev. B 90, 075202), on each method's anharmonic curves. All take HSE06's electron–phonon coupling with the bands within 26 meV of the edge, uncorrected for the cell's charge, and a point charge's Sommerfeld factor at HSE06's harmonic mean mass. That analysis is by our own code. There is no spin–orbit coupling, dispersion term, vibrational entropy or narrowing of the gap by vibrations.", "lab_check": {"result": "This kind missed most of the marks that were set before it was compared with measurements. Only its levels passed. The figures are HSE06's, mostly for Si, Ge and GaN, and no gate oxide or silicon nitride was checked.", "levels": "Passed in HSE06 and DD-r²SCAN, and missed in the other two. 55 of 57 were found, and missed by 0.13 eV on average (10% of the gap), and by up to 0.67. DD-r²SCAN's missed by 0.13, HISS's by 0.18 and r²SCAN's by 0.28. Differences within a host missed by 0.14 eV, which is 90% of their mean size, though those over 0.2 eV had the right sign in 93% of pairs. The only three in oxides (Ga₂O₃ and ZnO) were all about 0.4 eV too shallow (34 to 71% of their depth). HSE06's gaps of GaN and AlN are 8% too narrow, and the other hybrids' 5 to 16% too wide. Oxides' gaps may be further off.", "relaxation_energies": "Missed. 20 were too large by 0.17 eV on average (53% of the measured mean), as an offset and not a factor, and the other hybrids' were larger still. In GaN about 0.07 eV of that comes from how the measured ones are defined. Changes within a host were good to 28%, and those over 0.1 eV had the right sign in 96% of pairs. Ten phonon energies were 37% too low, largely as they leave out the ions beyond the cell.", "light": "Missed. All 16 energies were too low, by 0.45 eV on average (17%; DD-r²SCAN's missed by 12% and HISS's by 11%) and by up to 1.3 in ZnO, though changes over 0.2 eV within a host all had the right sign. Ten widths in GaN were within 11% on average, but their order was unreliable.", "cross_sections": "Missed badly. 30 of 44 got a value. The 16 that release under three times their relaxation energy were off by a median factor of 10, and by up to 10⁵. The other 14 were off by a median factor of about 6,000, and by up to 10¹⁰ or more, nearly all too low, as were all 7 at attractive centres.", "barriers": "Missed. The cross-sections' own had a value for only 11, which missed by 0.02 eV on average, or as much as their size. Of the 16 classical barriers on the curves, 8 were under 0.1 eV, and the rest were 0.12 to 2.3 eV. So a high barrier or a small cross-section here doesn't show that the real capture is slow."}, "known_error": "A random sample, of 69 levels of 25 defects, was repeated in HSE06 in a cell about twice as large, at one k-point. In gaps over 2 eV the levels moved by 0.3% of the gap on average, the relaxation energies by 1.5% of their mean and the barriers by 5% of theirs. In narrower gaps those were 1.3%, 7% and 27%, the last mostly in a few cases. Cross-sections typically moved under twofold, but at worst by over 10⁵ (in Ge). By the later, fuller set of those repeats, about one in nine distances between the minima, and one in seven Huang–Rhys factors, moved by 10% or more. Searching 26 crossings in all coordinates changed their barriers by about 20% of their mean, and lowered 5 by over 0.1 eV. In a small cell, VASP's HSE06 repeated 172 sums of the two relaxation energies to 0.3% of their mean in the wider gaps, and to 0.5% in the narrower. In one more it ended in another electronic state, and was 55% higher. A barrier that rests on an extended curve is rough. Searching 61 defects again, with three times the random moves, found a lower state at 7 of their 183 stable charges (4%).", "definitions": "Q is the mass-weighted distance along the straight line from the higher charge's minimum (x = 0) to the lower's (x = 1). A charge's relaxation energy is its energy at the other's structure above its own minimum. Its phonon energy is from the cell's curvature along Q about that minimum, and its Huang–Rhys factor counts the phonons in its relaxation. A barrier on the curves is the least classical energy at which the two states meet, with the carrier at its band's edge. Tunnelling or a crossing off the line can make a real activation energy far lower, and a repulsive centre's field adds to it. Marcus's is (released − λ)²/4λ, for the mean relaxation energy λ, where the two are within twofold. A capture is inverted if it releases more than the final charge's relaxation energy. Light's energies are vertical ones, between the level and that band's edge. They're given where they lie in the gap and both charges keep the carrier on the defect, and don't show that it glows. A width is at half height, for a Gaussian. It takes one vibration along the line for all those in the cell, and so is narrower than they would give wherever soft and stiff ones both take part. A cross-section is for direct capture by many phonons alone, into one final structure, and is the coefficient over √(3kT/m), with the density-of-states mass. It leaves out capture through excited or hydrogen-like states, other vibrations, Auger capture and light, so a real one can be far larger. The carrier is taken to be in its band, though many oxides trap holes by themselves. A host's atom between the sites, with an empty site beside it, has sometimes just swung aside by about 1 Å, with its bonds whole. A small v is a vacancy.", "notes_with_values_in_HSE06_unless_they_name_another_method": ["Some of these results are doubtful; see the notes after them."], "band_gap_eV": {"HSE06": 6.58, "DD-r²SCAN": 8.65, "HISS": 7.84, "r²SCAN": 5.57}, "level_above_valence_band_eV": {"HSE06": 1.66, "DD-r²SCAN": 2.91, "HISS": 2.38, "r²SCAN": 0.76}, "distance_between_the_minima_u½Å": {"HSE06": 2.76, "DD-r²SCAN": 2.78, "HISS": 2.84, "r²SCAN": 2.64}, "longest_move_of_an_atom_Å": {"HSE06": 0.4, "DD-r²SCAN": 0.4, "HISS": 0.4, "r²SCAN": 0.4}, "part_of_each_relaxation_energy_from_ions_beyond_the_cell_eV": 0.37, "states": [{"charge": 2, "net_spin_μB": 1, "structure_in_HSE06": "One N lies 0.85 Å from a 3-fold site of O, with 1 O at 1.37 Å and 2 Al at 1.91 to 2.08 Å. Of the host's other atoms, these have drawn apart: Al–O from 1.87 to 2.96 Å.", "relaxation_is_a_rough_one_from_an_extended_curve_in": "r²SCAN", "relaxation_energy_eV": {"HSE06": 2.04, "DD-r²SCAN": 2.21, "HISS": 2.21, "r²SCAN": 1.76}, "phonon_energy_meV": {"HSE06": 46, "DD-r²SCAN": 47, "HISS": 46, "r²SCAN": 48}, "Huang_Rhys_factor": {"HSE06": 40.0, "DD-r²SCAN": 42.0, "HISS": 43.0, "r²SCAN": 33.0}}, {"charge": 1, "net_spin_μB": 0, "structure_in_HSE06": "One O lies between the sites, with 1 N at 1.56 Å and 2 Al at 1.81 to 2.11 Å. One N lies 0.47 Å from a 3-fold site of O, with 1 O at 1.56 Å and 3 Al at 1.84 to 2.23 Å. A 3-fold site of O is empty, 1.08 Å from the O and 2.58 Å from the N. Those two atoms are 1.56 Å apart.", "relaxation_energy_eV": {"HSE06": 1.79, "DD-r²SCAN": 1.86, "HISS": 1.86, "r²SCAN": 1.75}, "phonon_energy_meV": {"HSE06": 42, "DD-r²SCAN": 42, "HISS": 42, "r²SCAN": 43}, "Huang_Rhys_factor": {"HSE06": 37.0, "DD-r²SCAN": 39.0, "HISS": 39.0, "r²SCAN": 36.0}}], "electron_capture": {"reaction": "N_O(+2) + e⁻ → N_O(+1)", "centre": "attractive", "energy_released_eV": {"HSE06": 4.92, "DD-r²SCAN": 5.74, "HISS": 5.46, "r²SCAN": 4.81}, "barrier_on_the_curves_eV": {"DD-r²SCAN": "over 2.5", "HISS": "over 2.5"}, "Marcus's_barrier_eV": {"HSE06": 1.18, "DD-r²SCAN": 1.69, "HISS": 1.43, "r²SCAN": 1.33}, "emitted_light_eV": {"HSE06": 3.13, "DD-r²SCAN": 3.88, "HISS": 3.59, "r²SCAN": 3.06}, "its_width_at_0_K_eV": {"HSE06": 0.69, "DD-r²SCAN": 0.71, "HISS": 0.7, "r²SCAN": 0.7}, "absorbed_light_that_frees_the_carrier_eV": {"DD-r²SCAN": 7.95, "HISS": 7.67}, "doubts_on_the_cross_section": "An attractive centre often captures much faster through its hydrogen-like states.", "direct_multiphonon_cross_section_at_300_K_cm²": {"HSE06": "under 1e-24", "DD-r²SCAN": "under 1e-24", "HISS": "under 1e-24", "r²SCAN": "under 1e-24"}, "in_HSE06": {"coupling_eV_per_u½Å": 0.0077, "coupling_taken_at": "N_O(+1)", "Sommerfeld_factor_at_300_K": 24.0}}, "hole_capture": {"reaction": "N_O(+1) + h⁺ → N_O(+2)", "centre": "repulsive", "energy_released_eV": {"HSE06": 1.66, "DD-r²SCAN": 2.91, "HISS": 2.38, "r²SCAN": 0.76}, "barrier_on_the_curves_eV": {"HSE06": 0.02, "DD-r²SCAN": 0.06, "HISS": 0.0}, "Marcus's_barrier_eV": {"HSE06": 0.01, "DD-r²SCAN": 0.09, "HISS": 0.01, "r²SCAN": 0.14}, "emitted_light_eV": {"DD-r²SCAN": 0.7, "HISS": 0.17}, "absorbed_light_that_frees_the_carrier_eV": {"HSE06": 3.45, "DD-r²SCAN": 4.77, "HISS": 4.24, "r²SCAN": 2.51}, "doubts_on_the_cross_section": "A point charge overstates the repulsion of so heavy or weakly screened a carrier.", "direct_multiphonon_cross_section_at_300_K_cm²": {"HSE06": 6.8e-23, "DD-r²SCAN": 3.1e-23, "HISS": 1.2e-22, "r²SCAN": "under 1e-24"}, "its_range_among_the_hybrids_in_decades": 0.6, "in_HSE06": {"coupling_eV_per_u½Å": 0.0032, "coupling_taken_at": "N_O(+2)", "Sommerfeld_factor_at_300_K": 4.2e-07, "coefficient_at_300_K_cm³_per_s": 3.1e-16, "cross_section_cm²": {"150 K": "under 1e-24", "450 K": 5.2e-22}, "its_activation_energy_near_300_K_eV": 0.14}}, "agreement_between_methods": {"the_level_lies": {"in the gap's lower half": "HSE06, DD-r²SCAN, HISS and r²SCAN"}, "the_lower_barrier_on_the_curves_is": {"the hole's": "HSE06, DD-r²SCAN, HISS and r²SCAN"}, "the_electron's_capture_is": {"inverted": "HSE06, DD-r²SCAN, HISS and r²SCAN"}, "the_hole's_capture_is": {"not inverted": "HSE06 and r²SCAN", "inverted": "DD-r²SCAN and HISS"}, "range_of_λ_among_the_hybrids_as_percent_of_its_mean": 6}, "atoms_in_HSE06": {"orbital_that_takes_the_carrier": "By Löwdin's projections at x = 0.5 and one k-point, which can make like atoms differ, it has 63% on N1 (mostly p) and 17% on O1 (mostly p), and 0% on the half of the atoms that is furthest from the defect.", "bonds_and_near_distances_that_change_most_Å_from_+2_to_+1": ["Al3–N1 2.881 → 2.230", "O1–N1 1.368 → 1.563", "Al3–O3 1.825 → 1.985", "Al4–O1 2.238 → 2.110", "O2–Al5 2.096 → 1.991", "Al2–N1 2.080 → 1.976"], "columns": "atom | place at x = 0, in Å from the defect's middle | move to x = 1, in Å | moments at x = 0 and 1, in μB | Bader charges likewise", "nearest_atoms": ["N1 | 0.00 0.00 0.00 | 0.17 0.29 -0.20 | 0.61 0.00 | -0.76 -1.36", "O1 | -1.26 -0.42 0.33 | 0.05 0.17 -0.05 | 0.21 0.00 | -0.99 -1.17", "Al1 | 0.97 0.48 1.56 | 0.01 0.01 -0.13 | 0.03 0.00 | 2.55 2.55", "Al2 | 0.83 -1.05 -1.59 | -0.01 0.04 0.05 | 0.02 0.00 | 2.58 2.58", "Al3 | 0.89 2.13 -1.72 | -0.13 -0.15 0.18 | 0.01 0.00 | 2.58 2.58", "O2 | -0.94 1.95 -2.10 | -0.07 0.04 -0.06 | 0.01 0.00 | -1.72 -1.73", "Al4 | -2.16 0.69 2.05 | 0.07 0.01 -0.11 | 0.00 0.00 | 2.59 2.59", "O3 | 1.01 3.47 -2.95 | -0.02 -0.05 0.07 | 0.00 0.00 | -1.73 -1.73", "Al5 | -0.84 3.46 -3.55 | 0.00 -0.03 0.03 | 0.00 0.00 | 2.59 2.59"]}, "curves_in_HSE06": {"columns": "x | Q in u½Å | the cell's energy in eV above its own minimum, of N_O(+2) | of N_O(+1). Brackets mark a point that the curve leaves out, as one charge's electrons are changing their state there or before it, and a dash one that wasn't obtained.", "points": ["-1.09 | -3.00 | 2.613 | 6.614", "-0.81 | -2.24 | 1.413 | 4.874", "-0.54 | -1.50 | 0.613 | 3.469", "-0.28 | -0.76 | 0.153 | 2.336", "0.00 | 0.00 | 0.000 | 1.421", "0.25 | 0.69 | 0.116 | 0.802", "0.50 | 1.38 | 0.449 | 0.363", "0.75 | 2.07 | 0.975 | 0.094", "1.00 | 2.76 | 1.672 | 0.000", "1.31 | 3.61 | (2.310) | 0.173", "1.56 | 4.30 | – | 0.660", "1.77 | 4.89 | – | 1.475", "1.96 | 5.40 | – | 2.690"]}, "host_crystal": {"primitive_cell_Å": ["0.0000 2.9100 0.0000", "-1.3533 0.0000 5.4554", "5.9045 -1.4550 -0.0128"], "supercell_matrix": [[4, -1, 0], [1, -1, -2], [3, 2, 1]], "nearest_image_Å": 12.9, "means_over_directions_in_r²SCAN": {"optical_permittivity": 3.01, "static_permittivity": 8.41, "mean_longitudinal_optical_phonon_meV": 105}, "masses_of_one_band_and_valley_in_HSE06": {"electron": {"density_of_states": 0.38, "harmonic_mean": 0.38}, "hole": {"density_of_states": 6.6, "harmonic_mean": 4.1}}}, "notes_on_the_results": {"notes_with_values_in_HSE06_unless_they_name_another_method": ["This N_O(+1) lies 1.07 eV above the lowest that was found at that charge, which lies on site 3 of O's 3 kinds (3 Al at a mean 1.79 Å in the crystal). The level between the two charges' lowest states, which needs a change of site, is at 0.59 eV from the valence band's edge."]}, "run_times": ["HSE06 relaxation and search for lower electronic states in our DFT code, 4 runs (190 atoms): 18 to 23 s each on one H100.", "HSE06 in our DFT code: both charges' relaxations, the points of both curves, and the searches for lower electronic states (190 atoms): 136 s on one H100.", "HSE06 relaxation of the perfect supercell, and band edges in the primitive cell, in our DFT code (190 atoms): 13 s on one H100.", "HSE06 electron–phonon couplings with the band edges in our DFT code (190 atoms): 124 s on one H100.", "DD-r²SCAN in our DFT code: both charges' relaxations, the points of both curves, and the searches for lower electronic states (190 atoms): 216 s on one H100.", "DD-r²SCAN relaxation of the perfect supercell, and band edges in the primitive cell, in our DFT code (190 atoms): 14 s on one H100.", "HISS in our DFT code: both charges' relaxations, the points of both curves, and the searches for lower electronic states (190 atoms): 208 s on one H100.", "HISS relaxation of the perfect supercell, and band edges in the primitive cell, in our DFT code (190 atoms): 23 s on one H100.", "r²SCAN in our DFT code: both charges' relaxations, the points of both curves, and the searches for lower electronic states (190 atoms): 577 s on 32 vCPUs (AMD EPYC 9755).", "r²SCAN relaxation of the perfect supercell, and band edges in the primitive cell, in our DFT code (190 atoms): 19 s on 32 vCPUs (AMD EPYC)."]}